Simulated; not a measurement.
{"formula": "HfV2", "space_group": "P6_3/mmc", "property": "a calculation that gave no result", "of": {"calculation": "magnetocrystalline anisotropy", "settings": {"functional": "r2SCAN", "self-consistent": false}}, "method": {"name": "magnetocrystalline anisotropy, for the crystal as relaxed in r²SCAN", "program": "dft"}, "notes": ["The remaining notes are on the crystal's structure and ground state.", "r²SCAN can give a metal moments that are too large, or that the real one lacks, and can choose the wrong order.", "r²SCAN's large moments on V made several metals' volumes over 5% too large in our tests."], "caution": "The crystal's structure or ground state is in some doubt; see the notes after the results.", "structure": {"cell": {"a": 5.301, "c": 8.222}, "sites": [["Hf", "4f", "1/3", "2/3", 0.0626], ["V", "2a", 0, 0, 0], ["V", "6h", 0.8287, 0.6574, 0.25]], "relaxed_in": "r²SCAN", "starting_structure": "a calculated one from the Open Quantum Materials Database"}, "ground_state": {"method": "r²SCAN", "program": "dft", "energy_above_hull_meV_per_atom": 21, "magnetic_order": "antiferromagnetic", "kind_of_order_is_decided_in_this_method": false}, "notes_on_the_results": {"notes": ["The anisotropy is not settled, since the spins' response to spin–orbit coupling comes out unstable. An unstable response may be the method's fault, or the calculated collinear order may be no minimum.", "The remaining notes are on the crystal's structure and ground state.", "The magnetic order is undecided, since the lowest states are too close to rank with confidence.", "In its magnetic order, a distortion strains the crystal by up to 0.8% and shifts atoms by up to 0.04 Å, which is averaged out in the structure that is given."]}, "run_times": {"this_calculation": ["r²SCAN single point with force-theorem magnetic anisotropy, stopped by an error, 3 runs (24 atoms, 108 k-points, spin-polarised): 3.3 to 10 min each on 16 vCPUs (Intel Xeon), summing to 18 min."]}}